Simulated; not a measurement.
{"step": "Rh(CH2CHCH2)* → Rh* + CH2CHCH2*", "covered_by": "O*, 12 in the cell, or 11.9 a nm²", "face": "Rh(111)", "about": "Part of a network of reactions for the thermal atomic layer deposition of Rh on itself. The slab was cut from the crystal at rev-vdW-DF2's lattice (a = 3.811 Å), and is 6.6 Å thick, with its lowest 50% of atoms held. In rev-vdW-DF2's tests of this slab with Cl, CO and an adatom, a finer k-mesh than the energies' moved an energy of adsorption by up to 0.01 eV (0.6%), a wider cell (where the site was the same) by 0.04 eV (2.1%), and more held layers by 0.06 eV (3.0%), where the percentages are of those energies' mean size. The clean slab has no moment in rev-vdW-DF2, but r²SCAN+rVV10 has a magnetic state that is 3 meV an atom lower, which isn't used.", "method": "Plane-wave PAW DFT in our DFT code. rev-vdW-DF2 made the structures and vibrations, from starts that learned potentials proposed, and r²SCAN+rVV10, optB88-vdW and RPBE are single points on those structures. optB88-vdW is close kin to rev-vdW-DF2, so their agreement shows little. RPBE has no dispersion, so it binds large fragments too weakly, to the slab and to each other. A star marks what is adsorbed. Energies are electronic, with no zero-point energy unless they say so. PET-MAD ran with D3 dispersion. The slab is Rh64, with its lowest 32 atoms held, in a cell of 1.01 nm² by 25 Å, with a dipole correction. Its k-mesh is 2×2 shifted for structures and 3×3 shifted for energies, which are extrapolated from a Gaussian smearing of 0.2 eV. Each energy had a search for lower electronic states. rev-vdW-DF2's also tested for a magnet, and the other methods have spin only where it found one. In a bond or a structure the slab's atoms are marked (s) and the layer's (l), and z is from the slab's highest atom under the layer alone. Atoms count as bonded within 1.22 times the sum of their covalent radii plus 0.1 Å, and hollows of different stacking aren't told apart. Wavenumbers are with the slab held still, so by the reduced mass the stretch of a bond to one of its atoms is too low, by up to about half where that atom is much the lighter. The layer is held still too, so the stretch of a heavy atom's bond to one of its light atoms can be several times too low. The layer's copies are spectators, and whatever the equation names is added to them. Every structure has that same count, which stay whole on the slab but are arranged anew, and its energy is taken against the layer alone, as its own search arranged it, which needn't be the lowest way. What is added can squeeze the spectators into the rest of a small cell, which can cost more than on a wide face at this coverage. Only a metal atom that is added, bare or in a complex, may bond to spectators, and not if one of its ligands is their like. Any other bond to one counts as another species, and so as another step. Whether such a layer would form, or last at a process's temperature, isn't tested here. Each reactant and product is at its lowest found, in a cell of its own with the whole layer.", "the_layer_alone_in_rev-vdW-DF2": {"copies_by_their_bonds": {"O to 3 Rh": 12}}, "search": "The learned potential PET-MAD began 32 scans, tried tops in 96 further arrangements of the spectators, and refined the lowest. DFT tried 2 of its lowest paths, and a lower one may exist. Moves between sites, of the spectators too, are taken to be faster than the step.", "known_errors": ["Against 15 barriers of small molecules on Ru, Rh, Ir and NiAl, derived from measurements (three are those of functionals that match molecular beams, one of them RPBE), the mean absolute error was 0.41 eV (46% of the mean size) in rev-vdW-DF2, 0.50 (55%) in r²SCAN+rVV10, 0.35 (39%) in optB88-vdW and 0.16 (18%) in RPBE. On average rev-vdW-DF2 put the 7 from the gas 0.56 eV (77%) too low, the 5 splittings on the surface 0.29 eV (31%) too low and the 3 recombinations 0.28 eV (22%) too high. In rev-vdW-DF2, 29 differences between them of over 0.2 eV (0.87 on average) were 58% off, and 86% had the right sign. So rev-vdW-DF2 missed our pass mark (0.2 eV and 25%, with differences under 50% off and 85% right in sign). RPBE met it. Trends between faces are barely tested. No measured case had a halogen, a precursor or a large ligand, or was on Mo or a silicide.", "In all 26 whole reactions that were checked against tabulated enthalpies (of metal halides, carbonyls and RuO₄), all four methods put the way from the gaseous precursor to the film too far uphill, by a mean 1.6 to 1.9 eV a molecule (47% to 57% of the mean size). Their spread doesn't show this error, and how it's shared among the steps is unknown.", "That check is of clean faces. Among spectators only two values were checked, water's binding among O on Ru and CO's barrier to burning among O on Rh (with 0.44 of a layer, against the measured 0.5), and the mean absolute error was 0.18 eV (20% of the mean size) in rev-vdW-DF2, 0.33 (37%) in r²SCAN+rVV10, 0.18 (21%) in optB88-vdW and 0.27 (30%) in RPBE. These are too few for a pass.", "A lower arrangement may exist. A fragment that is no step's reactant has seldom had such a start.", "Of 161 random states and tops on covered faces, a search twice as long from another seed found one lower by over 0.1 eV for 29 (18%), by 1.12 eV at most, and only a higher one for 25. It found one for 1 of the 2 that had none.", "In 14 random cases with no spin in the narrower cells, VASP's r²SCAN+rVV10 gave the saddles' heights over their two ends within 0.008 eV of this program's on average (1.0% of their mean size), and 0.04 eV at worst."], "outcome": "The top is a saddle that was converged on DFT's forces, with a negative curvature along its mode. DFT relaxations from its two sides gave the structures before and after it. Those could stop at 0.05 eV/Å, so either may be a shelf and no true minimum.", "top_above_the_reactants_eV": {"covered": {"rev-vdW-DF2": 2.34, "r²SCAN+rVV10": 2.61, "optB88-vdW": 2.2, "RPBE": 2.29, "range": "0.41 eV, 17% of their mean size (0.41 eV without RPBE)"}, "clean": {"rev-vdW-DF2": 0.38, "r²SCAN+rVV10": 0.34, "optB88-vdW": 0.41, "RPBE": 0.82}}, "top_above_the_products_eV": {"covered": {"rev-vdW-DF2": 1.56, "r²SCAN+rVV10": 1.9, "optB88-vdW": 1.45, "RPBE": 1.08, "range": "0.82 eV, 55% of their mean size (0.45 eV without RPBE)"}, "clean": {"rev-vdW-DF2": 0.22, "r²SCAN+rVV10": 0.23, "optB88-vdW": 0.24, "RPBE": 0.26}}, "reaction_energy_eV": {"covered": {"rev-vdW-DF2": 0.78, "r²SCAN+rVV10": 0.7, "optB88-vdW": 0.75, "RPBE": 1.21, "range": "0.51 eV, 59% of their mean size (0.08 eV without RPBE)", "signs": "agree"}, "clean": {"rev-vdW-DF2": 0.16, "r²SCAN+rVV10": 0.1, "optB88-vdW": 0.17, "RPBE": 0.56}}, "rise_of_the_top_from_the_clean_face_eV": {"rev-vdW-DF2": 2.2, "r²SCAN+rVV10": 2.39, "optB88-vdW": 1.94, "RPBE": 1.94, "range": "0.45 eV, 21% of their mean size (0.45 eV without RPBE)", "signs": "agree"}, "rates": {"about": "By transition-state theory, at kT/h over the highest in free energy of the top and the two sides, with no tunnelling, diffusion or count of equivalent paths. Where two fragments meet, a constant is per site, and is to be multiplied by both coverages. The adsorbate's atoms vibrate harmonically on a rigid slab, with imaginary modes and those under 50 cm⁻¹ raised to that, which understates the entropy of what is loosely bound. They leave out the layer's own vibrations and the entropy of its arrangements.", "°C": [200, 300, 400], "forward": {"rev-vdW-DF2_zero_point_change_to_the_top_eV": -0.02, "rev-vdW-DF2_prefactor_over_the_top_at_300_°C_per_s": "3.3e+12", "log10_rate_constant_per_s": {"rev-vdW-DF2": [-12.3, -7.9, -4.8], "r²SCAN+rVV10": [-15.1, -10.3, -6.9], "optB88-vdW": [-10.8, -6.7, -3.8], "RPBE": [-11.7, -7.5, -4.5], "range": [4.3, 3.6, 3.1], "range_without_RPBE": [4.3, 3.6, 3.1]}}, "backward": {"rev-vdW-DF2_zero_point_change_to_the_top_eV": -0.05, "rev-vdW-DF2_prefactor_over_the_top_at_300_°C_per_s": "4.6e+13", "log10_rate_constant_per_s": {"rev-vdW-DF2": [-2.5, 0.4, 2.4], "r²SCAN+rVV10": [-6.1, -2.6, -0.1], "optB88-vdW": [-1.3, 1.4, 3.3], "RPBE": [2.6, 4.6, 6.0], "range": [8.7, 7.2, 6.1], "range_without_RPBE": [4.8, 4.0, 3.4]}}}, "in_rev-vdW-DF2": {"apart": {"Rh(CH2CHCH2)*": "Rh to 3 Rh; Rh to a spectator's O", "Rh*": "Rh to 3 Rh; Rh to a spectator's O (×2)", "CH2CHCH2*": "C to 1 Rh (×3)"}, "along_the_path": {"before": {"eV_against_the_top_on_the_structures_mesh": -0.66, "parting_Rh1–C7_Å": 2.18, "bonded": "Rh to 3 Rh; C to 1 Rh; Rh to a spectator's O (×2)"}, "top": {"eV_against_the_top_on_the_structures_mesh": 0.0, "parting_Rh1–C7_Å": 3.6, "bonded": "Rh to 3 Rh; C to 1 Rh; Rh to a spectator's O (×2)"}, "after": {"eV_against_the_top_on_the_structures_mesh": -0.14, "parting_Rh1–C7_Å": 4.49, "bonded": "Rh to 3 Rh; C to 1 Rh; Rh to a spectator's O (×2)"}}, "at_the_top": {"bonds_to_the_slab_Å": {"Rh1–Rh(s)": [2.51, 2.63, 2.65], "C2–Rh(s)": [2.2]}, "own_bonds_Å": {"C2–H3": 1.09, "C2–H4": 1.1, "C2–C5": 1.46, "C5–H6": 1.09, "C5–C7": 1.35, "C7–H8": 1.09, "C7–H9": 1.09}, "bader_charge_e": 0.84, "bader_charges_e": {"Rh1": 0.74, "C2": -0.1, "H3": 0.06, "H4": 0.04, "C5": 0.03, "H6": 0.06, "C7": -0.04, "H8": 0.02, "H9": 0.04}, "work_function_eV": {"the_layer_alone": 6.73, "with_it": 5.56}, "wavenumbers_cm-1": "43i 68 97 139 152 193 212 240 318 445 629 709 898 935 969 1021 1059 1181 1279 1381 1423 1585 2974 3031 3047 3062 3132", "to_the_nearest_spectators_Å": ["Rh1–O(l) 1.94", "Rh1–O(l) 1.94", "H3–O(l) 2.25"], "structure_Å": "Rh1 0.00 0.00 1.91; C2 3.49 -1.47 2.42; H3 4.50 -1.86 2.27; H4 3.49 -0.38 2.59; C5 2.74 -2.23 3.41; H6 2.79 -3.32 3.34; C7 2.03 -1.65 4.40; H8 1.98 -0.56 4.49; H9 1.52 -2.24 5.15; Rh(s) 1.18 0.58 -0.23; Rh(s) -0.12 -1.71 -0.08; Rh(s) -1.63 0.61 -0.08; Rh(s) 2.55 -1.63 0.43; O(l) -1.15 1.53 1.65; O(l) 0.92 -1.69 1.65; O(l) 6.33 -2.45 1.10"}}, "run_times": ["a search for a fragment's layers with the learned potential PET-MAD (84 atoms): 712 s on 16 vCPUs (AMD EPYC).", "anneals by molecular dynamics, and relaxations with a learned potential, and not DFT (76 atoms): 110 s on one shared H100.", "relaxations with a learned potential, and not DFT (76 atoms): 1 s on one shared H100.", "rev-vdW-DF2 relaxation of a slab in our DFT code, 5 runs (76 atoms): 27 to 161 s each on 16 vCPUs (AMD EPYC, Intel Xeon).", "rev-vdW-DF2 single point on a slab in our DFT code, with a search for lower electronic states, 4 runs (76 to 85 atoms): 28 to 365 s each on 16 vCPUs (AMD EPYC).", "a search for a fragment's poses with the learned potential PET-MAD (73 atoms): 285 s on 16 vCPUs (AMD EPYC).", "a search for a step's saddles with the learned potential PET-MAD, 2 runs (73 to 85 atoms): 930 to 3,015 s each on 16 vCPUs (AMD EPYC).", "a search for a fragment's poses among spectators with the learned potential PET-MAD (85 atoms): 310 s on 16 vCPUs (Intel Xeon).", "rev-vdW-DF2 search for a saddle and its ends in our DFT code, with the learned potential PET-MAD choosing the steps (85 atoms): 8,271 s on 16 vCPUs (Intel Xeon).", "r²SCAN+rVV10 single point on a slab in our DFT code, with a search for lower electronic states, 2 runs (76 to 85 atoms): 192 to 205 s each on 16 vCPUs (AMD EPYC, Intel Xeon).", "optB88-vdW single point on a slab in our DFT code, with a search for lower electronic states, 2 runs (76 to 85 atoms): 63 to 80 s each on 16 vCPUs (AMD EPYC).", "RPBE single point on a slab in our DFT code, with a search for lower electronic states, 2 runs (76 to 85 atoms): 41 to 169 s each on 16 vCPUs (AMD EPYC, Intel Xeon).", "rev-vdW-DF2 force constants of an adsorbate by finite differences in our DFT code, 2 runs (85 atoms): 349 to 894 s each on 16 vCPUs (AMD EPYC)."]}